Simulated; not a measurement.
{"formula": "V3Mn2Co", "space_group": "P4/mmm", "property": "magnetic ground state among collinear orders", "method": {"name": "r²SCAN", "program": "dft", "known_error": "On metals of V to Ni other than oxides and halides in our tests, it told rightly whether a magnet has a net moment or is an antiferromagnet in 82 of 96, made strong magnets' net moments 14% too large on average, and gave moments to 13 of 22 that have no magnetic order. Its competing phases and elements may have used any of our builds. Put on one zero, their energies agreed within 0.13 meV per atom in nine of ten, but about one magnetic run in fifty ended in another state."}, "notes": ["The moments are spins alone, and a site's is that within a sphere whose radius is about 0.4 of its atom's shortest bond.", "A label such as V1 counts that element's sites, in the structure's order.", "The polarisation is averaged over about 0.1 eV.", "Moments that are too large can reverse the polarisation's sign, as they do in iron.", "r²SCAN puts the magnetic metals Cr, Fe and Co too low in energy beside many of their compounds, so one that has been made can seem unstable, most of all where that element is among its competing phases.", "In our tests r²SCAN made most magnetic metals' net moments too large, a few by over half. A weak moment can be several times too large, and even a large one may not be real.", "r²SCAN's large moments on V made several metals' volumes over 5% too large in our tests."], "caution": "Some of these results are doubtful; see the notes after them.", "structure": {"cell": {"a": 2.946, "c": 8.693}, "sites": [["V", "1a", 0, 0, 0], ["V", "2g", 0, 0, 0.3382], ["Mn", "2h", 0.5, 0.5, 0.1687], ["Co", "1d", 0.5, 0.5, 0.5]], "relaxed_in": "r²SCAN", "starting_structure": "a calculated one from the Alexandria database"}, "values": {"magnetic_order": "ferrimagnetic", "kind_of_order_is_decided_in_this_method": true, "net_moment_μB_per_formula_unit": 1.62, "magnetisation_T": 0.25, "site_moments_μB": {"V1": 1.75, "V2": 1.31, "Mn": -2.38, "Co": 1.22}, "spin_polarisation_at_fermi_level_percent": 36, "list_of_orders": [{"order": "the ground state's order (spins opposed in none of the Co–V2 pairs at 2.51 Å, all of the Mn–V1 pairs at 2.55 Å, all of the Mn–V2 pairs at 2.55 Å and none of the Co–Co pairs at 2.95 Å)", "energy_meV_per_magnetic_atom": 0}, {"order": "Mn and Co opposed to V (spins opposed in all of the Co–V2 pairs at 2.51 Å, all of the Mn–V1 pairs at 2.55 Å, all of the Mn–V2 pairs at 2.55 Å and none of the Co–Co pairs at 2.95 Å) (1.8 μB on Co)", "energy_meV_per_magnetic_atom": 43}, {"order": "spins opposed in none of the Co–V2 pairs at 2.51 Å, all of the Mn–V2 pairs at 2.55 Å and none of the Co–Co pairs at 2.95 Å (0.8 μB on only 2/3 of the V and 1.0 μB on Mn)", "energy_meV_per_magnetic_atom": 61}]}, "ground_state": {"method": "r²SCAN", "program": "dft", "energy_above_hull_meV_per_atom": 60}, "notes_on_the_results": {"notes": ["By their coarse meshes of k-points, the list's energies can be several meV off.", "Spins are parallel out to 2.51 Å, and opposed in all of the Mn–V1 pairs at 2.55 Å and in all of the Mn–V2 pairs at 2.55 Å.", "This is the lowest state found from 47 collinear starts. The list's distances and energies, per V or Mn or Co atom, are from rougher runs with fewer k-points, on the structure relaxed from parallel spins. Some spins of a parallel start turned over by themselves, so there is no relaxed parallel state to compare with. The list leaves out further states, from +74 up."]}}